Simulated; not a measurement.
{"formula": "FeCr2O4", "space_group": "Fd-3m", "property": "relaxed structure and ground state", "method": {"name": "BLYP", "program": "dft", "in_general": "The crystal is relaxed with density functional theory in a plane-wave PAW code, using BLYP, a GGA functional, with spin. DFT starts from a learned potential's guess (PET-MAD or PET-OMat) where that lies near the starting structure, and from the starting structure too where the guess goes far. A few collinear magnetic orders are tried wherever a moment survives, and the relaxation keeps the starting symmetry unless such an order lowers it. All this is at 0 K, for perfectly ordered crystals, without zero-point energy, spin–orbit coupling, a Hubbard U or long-range dispersion forces.", "caveats": ["The ground state's runs didn't search the filling of the open d or f shell, so a state of lower energy, perhaps with a gap, may have been missed."]}, "caution": "Some of these results are doubtful; see the notes after them.", "structure": {"origin_choice": 2, "cell": {"a": 8.481}, "sites": [["Fe", "8a", 0.125, 0.125, 0.125], ["Cr", "16d", 0.5, 0.5, 0.5], ["O", "32e", 0.2615, 0.2615, 0.2615]], "relaxed_in": "BLYP", "starting_structure": "a measured one from the Crystallography Open Database", "before_relaxation": {"space_group": "Fd-3m", "origin_choice": 2, "cell": {"a": 8.376}, "sites": [["Fe", "8a", 0.125, 0.125, 0.125], ["Cr", "16d", 0.5, 0.5, 0.5], ["O", "32e", 0.2627, 0.2627, 0.2627]]}}, "values": {"volume_Å3_per_atom": 10.89, "density_g_per_cm3": 4.88, "formation_energy_eV_per_atom": -1.861, "band_gap_eV": 0.0, "magnetic_order": "ferrimagnetic", "net_spin_moment_μB_per_formula_unit": 2.0, "largest_atomic_spin_moment_μB": 3.12}, "measured": ["Measured at an unlisted temperature: a = 8.376 Å (Lenaz et al., Physics and Chemistry of Minerals, 2004; COD 9007325). The relaxed volume is 3.8% larger. In the measured cell, the relaxed fractional coordinates put every atom within 0.02 Å of its measured place."], "notes_on_the_results": {"notes": ["Relaxed FeCr₂O₄: space group Fd-3m, 14 atoms in the primitive cell, 10.89 Å³ per atom, 4.88 g/cm³", "Neighbours: Fe has 4 O at 2.01 Å [FeO₄ tetrahedron]. Cr has 6 O at 2.03 Å [CrO₆ octahedron, angles 84 to 96°]. O has 1 Fe at 2.01 Å and 3 Cr at 2.03 Å. The shortest Cr–Cr distance is 3.00 Å, Fe–Cr 3.52 Å and Fe–Fe 3.67 Å.", "Formation energy: −1.861 eV per atom, from ferromagnetic bcc Fe (space group Im-3m), antiferromagnetic bcc Cr (space group Im-3m) and O₂ molecules.", "Magnetism: undecided, since the lowest states are too close to rank with confidence. One has a net moment of 1.0 μB per formula unit, and the results here are for another, which is ferrimagnetic, with a net moment of 2.00 μB per formula unit (μ₀M = 0.306 T). Spins are parallel out to 3.00 Å, and opposed in all of the Cr–Fe pairs at 3.52 Å and in none of the Fe–Fe pairs at 3.67 Å. The moments within atomic spheres, whose radii are about 0.4 of each atom's shortest bond and so grow with it, are Fe −3.12, Cr 2.41, O −0.05 μB.", "This is the lowest state found from 19 collinear starts. On the structure relaxed from parallel spins, rougher runs with fewer k-points give the states these energies in meV per Fe or Cr atom, by the share of pairs that are opposed: this order (none of Cr–Cr at 3.01 Å, all of Cr–Fe at 3.53 Å and none of Fe–Fe at 3.69 Å), −113; half of Cr–Cr at 3.01 Å, 3/4 of Cr–Fe at 3.53 Å and none of Fe–Fe at 3.69 Å, −107; 2/3 of Cr–Cr at 3.01 Å, half of Cr–Fe at 3.53 Å and none of Fe–Fe at 3.69 Å, −84; parallel, 0. With each relaxed and with the full k-points, this state lies 116 meV per Fe or Cr atom below parallel spins. The list leaves out further states, from −84 up.", "The Fe ions lie on a symmetry axis with their d level partly filled. Uniform strains that split it led to no clearly lower state, but no run started from a Jahn–Teller distortion that alternates from ion to ion. So BLYP could have missed a gap that needs such a distortion, or an order of the orbitals or charges.", "Band gap (BLYP): none, so it is a metal. The density of states at the Fermi level, averaged over about 0.1 eV, is 0.86 per eV per atom. Its spin polarisation is 100%, in favour of the majority spin. It is a half-metal: the minority spin has a gap of 1.64 eV, with the Fermi level 1.43 eV above the gap's lower edge."]}, "run_times": {"this_calculation": ["BLYP single point, 28 runs: from 3 s (14 atoms, 5×5×5 k-mesh, light settings) to 76 s (28 atoms, 64 k-points, spin-polarised, light settings) on 4 vCPUs, summing to 9.1 min.", "BLYP single point, 2 runs (spin-polarised): 23 s (14 atoms, 676 k-points) and 46 s (28 atoms, 64 k-points, light settings) on 16 vCPUs (Intel Xeon).", "BLYP relaxation, 2 runs (14 atoms, spin-polarised, 5 steps): 24 s (7×7×7 k-mesh) and 44 s (6×6×6 k-mesh) on 16 vCPUs.", "BLYP relaxation (14 atoms, 6×6×6 k-mesh, spin-polarised, 5 steps): 52 s on 4 vCPUs (Intel Xeon).", "BLYP single point with band energies (14 atoms, 9×9×9 k-mesh, bands at 68 k-points, spin-polarised): 13 s on 16 vCPUs (Intel Xeon).", "BLYP single point with band energies (14 atoms, 9×9×9 k-mesh, bands at 2 k-points, spin-polarised): 35 s on 4 vCPUs (Intel Xeon).", "Together these used 82 vCPU-minutes."]}}